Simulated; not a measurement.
{"formula": "Pb2MoO5", "space_group": "C2/m", "property": "band gap", "method": {"name": "HSE06, without phonons or spin–orbit coupling, but for the values that name the coupling", "program": "dft", "known_error": "In our tests on 25 oxides of early transition metals to which it gave 2 to 4 eV, HSE06 missed the measured gap, mostly an edge of absorption, by 0.4 eV on average, and was usually too wide."}, "notes": ["HSE06's band edges were sought on its k-mesh, at points where the ground state's bands lie at or near their edges, and where its own levels pointed to a narrower gap. So a place that symmetry doesn't fix is usually taken from those bands, and is only rough.", "The change that spin–orbit coupling makes to the gap is from HSE06 made self-consistent with it.", "Coordinates of k are in the reciprocal axes of the conventional cell."], "structure": {"cell": {"a": 14.26, "b": 5.818, "c": 7.358, "beta": 113.52}, "sites": [["Pb", "4i", 0.0122, 0, 0.2545], ["Pb", "4i", 0.364, 0, 0.8868], ["Mo", "4i", 0.3312, 0, 0.3395], ["O", "4g", 0, 0.247, 0], ["O", "4i", 0.2008, 0, 0.3031], ["O", "4i", 0.4102, 0, 0.599], ["O", "8j", 0.1449, 0.2578, 0.7795]], "relaxed_in": "r²SCAN", "starting_structure": "a measured one from the Crystallography Open Database"}, "values": {"band_gap_eV": 3.78, "gap_type": "indirect", "valence_top_at": "near k = (0, 0.47, 0)", "conduction_bottom_at": "zone-boundary point k = (1, 0, −0.5)", "least_direct_gap_eV": 4.07, "least_direct_gap_at": "zone-boundary point k = (1, 0, −0.5)", "band_gap_with_spin_orbit_eV": 3.71, "least_direct_gap_with_spin_orbit_eV": 4.0}, "measured": ["Measured: band gap 4.25 eV (single crystal, optical absorption edge)."], "ground_state": {"method": "r²SCAN", "program": "dft", "energy_above_hull_meV_per_atom": 0, "band_gap_eV": 3.11, "band_gap_with_spin_orbit_eV": 3.06, "magnetic_order": "none"}, "run_times": {"this_property": ["HSE06 single point with band energies, 2 runs (16 atoms): 10 s (16 k-points, bands at 2 k-points) and 25 s (30 k-points, bands at 5 k-points) on 16 vCPUs (AMD EPYC).", "HSE06+SOC single point with band energies (16 atoms, 16 k-points, bands at 2 k-points): 83 s on 16 vCPUs (AMD EPYC).", "Together these used 31 vCPU-minutes."]}}